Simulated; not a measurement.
{"formula": "Ti2VO4", "space_group": "Fdd2", "property": "orbital make-up of the electronic states", "method": {"name": "r²SCAN+U (U = 1.4 eV on Ti and 1 eV on V), with Löwdin's projections of the states", "program": "our DFT code", "known_error": "In our tests on eleven compounds of Cr to Ni, VASP's U, which acts on other orbitals than our DFT code's, gave the d states 1 to 9 points more of the valence edge, in one made the lowest empty state another band's, and moved the d states' centre up by up to 0.4 eV and the anion's p down by up to 0.6 in the five where those were compared, while another choice of orbitals often changes a share by 10 to 60% of itself."}, "notes": ["Our DFT code projects the states on free atoms' orbitals, made orthogonal by Löwdin's method, and our own script averages over energy, so counts and shares are approximate.", "A shell's centre is the mean energy of the middle 80% of its filled states, over all its element's atoms, and its marks are the means around their 10% and 90% points. Its count includes its share of the bonds, so a formally empty shell has one too.", "What a shell has below the lowest energy that is counted, as in the 2s bands of N, O and F, is left out, so its count can be short.", "Energies are from the valence-band top, and states are counted down to −12 eV. A shell may have gaps between its marks, so its centre is a mean and needn't be a level. Weight in a distant band can pull a mark far out, and the centre too.", "The U lowers the filled states of the shell that it acts on and raises the empty ones, so these figures depend on its size.", "The shares of the highest filled and the lowest empty state are means over any states that are degenerate with them. Those within 0.3 eV can differ, since a flatter band nearby can outweigh that state.", "The rest of the states lies in shells that aren't named, such as most elements' outer s, or in no orbital, as between the atoms. Most metals' empty p shells aren't projected on, so their neighbours' counts and shares take in part of that weight.", "The remaining notes are on the crystal's structure and ground state.", "In our tests on oxides, the gap in r²SCAN with a U missed measured ones by 0.5 eV on average, and was about as often too wide as too narrow.", "r²SCAN+U can choose the wrong magnetic order, or give one to a crystal that really has none."], "caution": "The crystal's structure or ground state is in some doubt; see the notes after the results.", "values": {"filled_shells": {"Ti 3d": {"electrons_per_atom": 2.2, "centre_eV": -3.67, "lower_mark_eV": -7.0, "upper_mark_eV": -0.4}, "V 3d": {"electrons_per_atom": 3.5, "centre_eV": -1.75, "lower_mark_eV": -6.3, "upper_mark_eV": -0.2}, "O 2p": {"electrons_per_atom": 5.0, "centre_eV": -5.54, "lower_mark_eV": -7.1, "upper_mark_eV": -4.1}}, "shares_within_0.3_eV_of_the_valence_band_top_percent": {"V 3d": 58, "Ti 3d": 26, "O 2p": 14, "the rest": 1}, "shares_within_0.3_eV_of_the_conduction_band_bottom_percent": {"Ti 3d": 82, "O 2p": 9, "V 3d": 6, "the rest": 3}, "shares_of_the_highest_filled_state_percent": {"V 3d": 80, "O 2p": 18, "Ti 3d": 1, "the rest": 1}, "shares_of_the_lowest_empty_state_percent": {"Ti 3d": 76, "O 2p": 10, "V 3d": 9, "the rest": 4}, "other_spins_edge_below_the_valence_band_top_eV": 0.1, "other_spins_edge_above_the_conduction_band_bottom_eV": 0.55, "top_and_bottom_have_opposite_spins": true}, "structure": {"cell": {"a": 9.823, "b": 9.999, "c": 6.056}, "sites": [["Ti", "16b", 0.027, 0.2547, 0], ["V", "8a", 0, 0, 0.2346], ["O", "16b", 0.1025, 0.3315, 0.2665], ["O", "16b", 0.1226, 0.3312, 0.7272]], "relaxed_in": "r²SCAN+U (U = 1.4 eV on Ti and 1 eV on V)", "starting_structure": "a calculated one from the Alexandria database"}, "ground_state": {"method": "r²SCAN+U", "program": "our DFT code", "energy_above_hull_meV_per_atom": 49, "magnetic_order": "ferrimagnetic"}, "notes_on_the_results": {"notes": ["The remaining notes are on the crystal's structure and ground state.", "The lowest calculated mixture of competing phases rests on the fitted energy of V, with which that metal's compounds are usually off by 0.1 eV for each of its atoms, and seldom by over 0.3. Alloys and other metal-rich compounds of V are left out in r²SCAN+U, and one of them might lower the mixture.", "The electrons with a U may settle in several states, and this is the lowest that a search found in this cell."]}, "run_times": {"this_property": ["Our DFT code, r²SCAN+U single point with density of states (14 atoms, 7×7×7 k-mesh, 12×12×12 k-mesh for the density of states, spin-polarised): 89 s on 16 vCPUs (AMD EPYC)."]}}